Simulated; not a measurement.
{"formula": "Ba2PdO2F2", "space_group": "I4/mmm", "property": "electric field gradients and quadrupole couplings", "method": {"name": "r²SCAN", "program": "dft", "known_error": "In our tests on 74 crystals, none a known magnet or with a U, 83 quadrupole couplings lay typically 10% from the measured ones, but small ones can be far off, and in four salts with nearly degenerate d orbitals Fe's Mössbauer splittings were mostly 1.6 to 3 times too large."}, "notes": ["The gradients are for atoms at rest. Vzz is the tensor's principal value of largest size. A coupling is the size of eQVzz/h, for the isotope's tabulated quadrupole moment Q (Stone, IAEA, INDC(NDS)-0833, 2021).", "The gradients are those of the magnetic state, whose order, uneven filling of the orbitals or slight distortion can give a site a gradient or an asymmetry that the structure's symmetry forbids. Where it makes a site's atoms differ, the largest is given. An NQR line leaves out the hyperfine field of that order, which would split it.", "The remaining notes are on the crystal's structure and ground state.", "Without a U, r²SCAN can turn an insulating oxide or halide with moments into a metal.", "r²SCAN can give a metal moments that are too large, or that the real one lacks, and can choose the wrong order."], "caution": "Some of these results are doubtful; see the notes after them.", "structure": {"cell": {"a": 4.158, "c": 14.028}, "sites": [["Ba", "4e", 0, 0, 0.3653], ["Pd", "2a", 0, 0, 0], ["O", "4c", 0, 0.5, 0], ["F", "4d", 0, 0.5, 0.25]], "relaxed_in": "r²SCAN", "starting_structure": "a measured one from the Crystallography Open Database"}, "values": {"sites": {"Ba": {"Vzz_1e21_V_per_m2": -8.79, "asymmetry": 0.0, "isotope": "137Ba", "quadrupole_coupling_size_MHz": 50.2, "highest_NQR_line_MHz": 25.1}, "Pd": {"Vzz_1e21_V_per_m2": null}, "O": {"Vzz_1e21_V_per_m2": 16.9, "asymmetry": 0.11, "Vzz_axis": "at right angles to c (towards a neighbouring Pd)", "isotope": "17O", "quadrupole_coupling_size_MHz": 10.5, "highest_NQR_line_MHz": 3.13}, "F": {"Vzz_1e21_V_per_m2": 1.3, "asymmetry": 0.0}}}, "ground_state": {"method": "r²SCAN", "program": "dft", "energy_above_hull_meV_per_atom": 66, "magnetic_order": "ferromagnetic", "kind_of_order_is_decided_in_this_method": false}, "notes_on_the_results": {"notes": ["In 10²¹ V/m², Vzz comes out as −13.2 (asymmetry 0.00) at Pd. That isn't given as a value, since it's what is left of large parts that cancel, on which our codes have disagreed.", "Among the atoms of O, Vzz lies along 2 different directions.", "By Löwdin's projections, O's p orbital along the axis of Vzz holds 1.40 electrons, and the two across it 1.78 each on average. These counts move charge from anions to cations, so they compare only between sites with like neighbours, and to about 0.03 electron. In our tests such counts followed large changes of a gradient, but not always those of about 10%.", "At Ba and F, a coarser mesh of k-points may change the gradient by up to a quarter, or by 0.04 × 10²¹ V/m² where it is small."]}, "run_times": {"this_property": ["r²SCAN single point with electric field gradients, 2 runs (7 atoms, spin-polarised): 41 s (1,728 k-points) and 63 s (3,200 k-points) on 16 vCPUs (AMD EPYC).", "r²SCAN single point (7 atoms, 800 k-points, spin-polarised): 54 s on 4 vCPUs (AMD EPYC).", "Together these used 31 vCPU-minutes."]}}